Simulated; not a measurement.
{"formula": "CaInTaO5", "space_group": "C2/c", "property": "orbital make-up of the electronic states", "method": {"name": "r²SCAN, with Löwdin's projections of the states", "program": "our DFT code", "known_error": "In our tests on 61 crystals, our DFT code and VASP agreed within 0.05 eV on a centre and 1 point on a share nine times in ten, but another choice of orbitals often changes a share by 10 to 60% of itself, and typically moves a centre by 0.1 eV, or by 0.3 for an early metal's d and 0.7 for a metal's p."}, "notes": ["Our DFT code projects the states on free atoms' orbitals, made orthogonal by Löwdin's method, and our own script averages over energy, so counts and shares are approximate.", "A shell's centre is the mean energy of the middle 80% of its filled states, over all its element's atoms, and its marks are the means around their 10% and 90% points. Its count includes its share of the bonds, so a formally empty shell has one too.", "What a shell has below the lowest energy that is counted, as in the 2s bands of N, O and F, is left out, so its count can be short.", "Energies are from the valence-band top, and states are counted down to −12 eV, or −17 for In 5s. A shell may have gaps between its marks, so its centre is a mean and needn't be a level. Weight in a distant band can pull a mark far out, and the centre too.", "The shares of the highest filled and the lowest empty state are means over any states that are degenerate with them. Those within 0.3 eV can differ, since a flatter band nearby can outweigh that state.", "The empty d shell of Ca is projected on for the shares, and not for the counts.", "The d shell of Ca is wide enough to take in part of the neighbours' states, so its weight in the filled states can be too high.", "These states are calculated without spin–orbit coupling, which would split In 5p and Ta 5d.", "The remaining notes are on the crystal's structure and ground state.", "In a wide-gap oxide of Ti, V, Nb, Ta, Mo or W, the gap in r²SCAN is typically 0 to 15% below the measured edge of absorption, by our tests."], "caution": "Some of these results are doubtful; see the notes after them.", "values": {"filled_shells": {"In 5s": {"electrons_per_atom": 0.5, "centre_eV": -4.96, "lower_mark_eV": -6.9, "upper_mark_eV": -2.7}, "In 5p": {"electrons_per_atom": 0.7, "centre_eV": -2.94, "lower_mark_eV": -4.2, "upper_mark_eV": -1.2}, "Ta 5d": {"electrons_per_atom": 2.3, "centre_eV": -3.54, "lower_mark_eV": -5.1, "upper_mark_eV": -2.1}, "O 2p": {"electrons_per_atom": 5.0, "centre_eV": -2.07, "lower_mark_eV": -4.3, "upper_mark_eV": -0.6}}, "shares_within_0.3_eV_of_the_valence_band_top_percent": {"O 2p": 97, "Ca 3d": 1, "In 5p": 1, "the rest": 1}, "shares_within_0.3_eV_of_the_conduction_band_bottom_percent": {"In 5s": 32, "O 2p": 12, "Ta 5d": 6, "Ca 3d": 3, "In 5p": 2, "the rest": 45}, "shares_of_the_highest_filled_state_percent": {"O 2p": 98, "Ca 3d": 1, "the rest": 1}, "shares_of_the_lowest_empty_state_percent": {"In 5s": 30, "O 2p": 10, "Ta 5d": 4, "Ca 3d": 3, "In 5p": 1, "the rest": 51}}, "structure": {"cell": {"a": 7.721, "b": 9.151, "c": 7.776, "beta": 118.78}, "sites": [["Ca", "4e", 0, 0.3053, 0.25], ["In", "4e", 0, 0.6631, 0.25], ["Ta", "4a", 0, 0, 0], ["O", "4e", 0, 0.0415, 0.25], ["O", "8f", 0.0147, 0.2172, 0.5367], ["O", "8f", 0.2091, 0.4977, 0.8631]], "relaxed_in": "r²SCAN", "starting_structure": "a calculated one from the Open Quantum Materials Database"}, "ground_state": {"method": "r²SCAN", "program": "our DFT code", "energy_above_hull_meV_per_atom": 126, "magnetic_order": "none"}, "notes_on_the_results": {"notes": ["The rest of the states lies in shells that aren't named, such as most elements' outer s, or in no orbital, as between the atoms. At the conduction-band bottom it is so large that the named shells are a poor description. Most metals' empty p shells aren't projected on, so their neighbours' counts and shares take in part of that weight.", "The remaining notes are on the crystal's structure and ground state.", "The crystal's relaxation moved far from the starting structure."]}, "run_times": {"this_property": ["Our DFT code, r²SCAN single point with density of states, 2 runs (16 atoms, 100 k-points, 800-point k-mesh for the density of states): 28 to 32 s each on 16 vCPUs (AMD EPYC).", "Of these, the runs added for the analysis of the shells (methods run: r²SCAN) used 7.5 vCPU-minutes.", "Of these, the runs added for the analysis of the band edges (methods run: r²SCAN) used 8.5 vCPU-minutes.", "A calculation may also rest on runs that weren't added for it."]}}